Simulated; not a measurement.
{"formula": "Ba2FeO3F", "space_group": "P4/nmm", "property": "magnetic ordering temperature, exchange couplings and magnons", "method": {"name": "r²SCAN linear response, with a classical Monte Carlo", "program": "The DFT code and UppASD 6.0.2", "known_error": "On insulators it came within a fifth of the measured ordering temperature for 10 of 16 in our first test, but within a quarter for only 3 of 11 in a second, where it gave 0.5 to 5 times the measured one."}, "notes": ["The spins are turned slightly, with all the electrons free to relax, and the energy is mapped on E = −Σ J e·e over pairs of unit vectors, so a positive J favours parallel spins.", "The response is on a k-mesh of 50 points, with 292 empty bands and a smearing of 0.05 eV.", "The response leaves out the U with which the crystal was relaxed.", "The Curie–Weiss temperature is much rougher than an ordering temperature, and can have the wrong sign where couplings compete.", "A coupling's neighbours are the number of such pairs that an atom of its first site has, on average.", "With the same couplings, quantum spins S would have mean-field and Curie–Weiss temperatures (S + 1)/S times as large as these classical ones.", "For Cr, Mn, Fe and Ni, r²SCAN's couplings are about 1.1 to 1.7 times too strong (judging by Alaei et al., arXiv:2504.15764). Classical spins order too low, which partly hides that in the temperature.", "An element's sites are numbered as they come in the structure.", "The remaining notes are on the crystal's structure and ground state.", "In our tests on oxides, the gap in r²SCAN with a U missed measured ones by 0.5 eV on average, and was about as often too wide as too narrow.", "r²SCAN+U can choose the wrong magnetic order, or give one to a crystal that really has none."], "caution": "Some of these results are doubtful; see the notes after them.", "structure": {"origin_choice": 2, "cell": {"a": 3.977, "c": 14.068}, "sites": [["Ba", "2c", 0.25, 0.25, 0.1044], ["Ba", "2c", 0.25, 0.25, 0.3773], ["Fe", "2c", 0.25, 0.25, 0.7738], ["O", "2c", 0.25, 0.25, 0.9098], ["O", "4f", 0.75, 0.25, 0.25], ["F", "2c", 0.25, 0.25, 0.572]], "relaxed_in": "r²SCAN+U (U = 2.5 eV on Fe)", "starting_structure": "a calculated one from the Open Quantum Materials Database"}, "values": {"neel_temperature_K": 335, "mean_field_temperature_K": 750, "curie_weiss_temperature_K": -700, "model_keeps_the_order": true, "magnon_bandwidth_meV": 83, "fastest_magnon_speed_km_per_s": 34, "mean_spins_with_what_they_induce_μB": {"Fe": 4.73}, "chief_couplings": [{"pair": "Fe–Fe", "distance_Å": 3.98, "neighbours": 4, "spins": "opposed", "J_meV": -46.6}, {"pair": "Fe–Fe", "distance_Å": 5.62, "neighbours": 4, "spins": "parallel", "J_meV": 1.1}, {"pair": "Fe–Fe", "distance_Å": 6.96, "neighbours": 4, "spins": "half opposed", "J_meV": -0.17}, {"pair": "Fe–Fe", "distance_Å": 7.95, "neighbours": 4, "spins": "parallel", "J_meV": 0.7}, {"pair": "Fe–Fe", "distance_Å": 8.2, "neighbours": 4, "spins": "half opposed", "J_meV": -0.03}]}, "ground_state": {"method": "r²SCAN+U", "program": "dft", "energy_above_hull_meV_per_atom": 0, "magnetic_order": "antiferromagnetic"}, "notes_on_the_results": {"notes": ["In this calculation it is an insulator. The moment on O1 (0.21 μB) counts as induced, and not as a spin.", "All of one atom's couplings add up to: Fe +194 meV. In such a sum each counts as positive where it favours this order. The model fades them out between 7 and 14 Å, and each sum is of the faded ones, though the chief couplings are given whole. In the model, parallel spins lie 187 meV per spin above this order, with the structure held.", "In the model this order is stable against every small turn, so no spiral, canting or other order lies lower.", "In one direction its order has next to no stiffness, since its layers or chains are hardly coupled or since couplings cancel, and a lone layer or chain of such spins never quite orders. So the Monte Carlo's figure is only an estimate: the temperature at which the order spreads across the finite sample that was simulated, or across one of its layers. Whether and where the real crystal orders would depend on its anisotropy and on quantum fluctuations, which are left out.", "The magnons are from linear spin-wave theory without anisotropy. The long waves' speed in the slowest direction couldn't be settled."]}, "run_times": {"this_property": ["r²SCAN single point (28 atoms, 32 k-points, spin-polarised, light settings): 28 s on 4 vCPUs (AMD EPYC).", "r²SCAN single point with exchange couplings (28 atoms, 50 k-points, spin-polarised): 7.2 min on 16 vCPUs (AMD EPYC).", "UppASD, classical Heisenberg Monte Carlo temperature scan with the model's ground state and spin waves (4 spins and 200 couplings per cell, supercells of some thousands of spins): 58 s on 16 vCPUs (AMD EPYC).", "Together these used 2.2 vCPU-hours."]}}